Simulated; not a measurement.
{"formula": "YRh2Ge2", "space_group": "P4/nmm", "property": "Bader charges", "method": {"name": "r²SCAN, with Bader's analysis of the density", "program": "our DFT code", "known_error": "In our tests on over 100 crystals, our DFT code's and VASP's mean charges of an element differed by 0.01 e in the median, and by about 0.3 e at most, in perchlorates, where our DFT code's match a calculation with all the electrons."}, "notes": ["Sites are numbered by element in the order of the structure's list, and are given only where an element's atoms differ by 0.05 e or more.", "A Bader charge is not an oxidation state: in a salt it's usually smaller, and in an alloy it also counts how the atoms share the space.", "Our own script averages the atoms' charges, and gives any maximum of the density on a bond between two like atoms of a non-metal or metalloid to those atoms.", "Electrons between the atoms, as in an electride, count as an atom's unless the density has a maximum there."], "structure": {"origin_choice": 2, "cell": {"a": 4.19, "c": 9.983}, "sites": [["Y", "2c", 0.25, 0.25, 0.2556], ["Rh", "2a", 0.75, 0.25, 0], ["Rh", "2c", 0.25, 0.25, 0.6285], ["Ge", "2b", 0.75, 0.25, 0.5], ["Ge", "2c", 0.25, 0.25, 0.8693]], "relaxed_in": "r²SCAN", "starting_structure": "a calculated one from the Alexandria database"}, "values": {"mean_charges_e": {"Y": 1.8, "Rh": -0.93, "Ge": 0.03}, "charges_of_unlike_sites_e": {"Rh1": -0.7, "Rh2": -1.15, "Ge1": 0.06, "Ge2": 0.0}, "mean_basin_volumes_Å3": {"Y": 15.4, "Rh": 20.0, "Ge": 16.1}}, "ground_state": {"method": "r²SCAN", "program": "our DFT code", "energy_above_hull_meV_per_atom": 40, "magnetic_order": "none"}, "notes_on_the_results": {"notes": ["The remaining notes are on the crystal's structure and ground state.", "The crystal lies 40 meV per atom above another structure of this formula, a measured one (COD 1538025) in space group I4/mmm."]}, "run_times": {"this_property": ["Our DFT code, r²SCAN single point with Bader charges (10 atoms, 486 k-points): 33 s on 4 vCPUs (Intel Xeon)."]}}